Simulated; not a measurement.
{"material": "amorphous H₄₈Si₃₀C₁₇N₅ at 2.214 g/cm³", "nominal_atomic_percent": {"C": 17.0, "H": 48.0, "N": 5.0, "Si": 30.0}, "how_its_cells_were_made": "Learned potentials (NEPs) cooled 6 melts of about 152 atoms (starting temperature 3200 to 3700 K) at 7.2 to 33 K/ps, at the stated density. Of several coolings of each, the amorphous one of lowest energy was annealed by the learned potential PET-MAD. The amorphous ones were 6 from the NEP fitted to PBEsol. VASP, in r²SCAN+rVV10 without spin, then relaxed each glass's atoms at 0 K. Springs hindered gas molecules from forming while it was hot. The density is an input. So fast a quench leaves far more dangling bonds than a real film has, and the composition may really crystallise or unmix.", "remarks": ["Some of these results are doubtful; see the notes after them."], "cell": "Number 6 of 6. One cell's values scatter about the glass's.", "atoms_in_the_cell": {"C": 25, "H": 72, "N": 8, "Si": 45}, "structure": {"method": "A learned potential's quench, last relaxed in r²SCAN+rVV10 by our DFT code.", "cubic_cell_side_angstrom": 10.946, "positions_angstrom": {"C": [[6.04, 1.54, 5.09], [3.26, 2.27, 5.44], [5.95, 7.34, 5.8], [3.56, 0.66, 2.86], [8.73, 7.18, 4.15], [9.83, 4.82, 2.57], [3.82, 5.01, 3.87], [4.18, 8.16, 3.22], [6.73, 9.71, 4.0], [9.03, 0.29, 5.14], [6.8, 10.18, 7.01], [4.77, 1.36, 7.82], [10.63, 6.24, 6.64], [6.93, 4.63, 4.25], [1.93, 6.01, 2.26], [2.87, 3.26, 1.22], [4.2, 10.08, 5.52], [10.37, 7.67, 9.36], [5.89, 5.09, 9.21], [6.23, 10.77, 9.97], [2.14, 4.6, 6.21], [2.12, 7.53, 5.13], [10.91, 3.7, 0.01], [1.34, 3.13, 3.53], [5.22, 4.28, 6.56]], "H": [[9.64, 8.89, 0.71], [0.47, 2.42, 6.04], [2.25, 5.71, 10.44], [8.23, 3.97, 9.16], [3.9, 6.35, 7.83], [6.87, 5.6, 0.65], [10.5, 7.29, 1.77], [7.18, 2.58, 7.38], [8.2, 6.43, 9.28], [0.55, 10.09, 9.3], [0.29, 3.28, 8.17], [2.14, 9.5, 1.94], [1.06, 5.48, 8.87], [9.85, 3.64, 6.96], [2.48, 7.91, 0.48], [1.99, 6.87, 7.62], [0.2, 6.44, 4.03], [8.22, 3.46, 0.78], [3.72, 8.09, 7.22], [3.72, 9.43, 9.72], [7.95, 8.31, 1.95], [4.45, 9.65, 8.16], [5.13, 3.94, 0.32], [9.63, 2.11, 7.09], [9.7, 1.78, 9.34], [0.1, 9.74, 1.93], [5.09, 7.25, 6.49], [2.3, 0.42, 6.99], [9.79, 5.04, 8.87], [9.92, 2.89, 4.57], [7.94, 9.96, 0.97], [0.57, 8.62, 3.16], [7.67, 6.04, 2.08], [0.0, 9.31, 7.34], [2.13, 8.29, 9.24], [2.29, 2.56, 8.0], [9.33, 4.73, 4.92], [2.09, 10.34, 0.05], [0.55, 4.59, 10.69], [3.29, 3.78, 0.36], [6.38, 10.31, 3.15], [7.82, 7.62, 10.83], [8.15, 1.31, 0.2], [1.87, 9.46, 7.04], [0.97, 9.97, 5.04], [6.72, 7.79, 8.31], [9.28, 0.86, 4.25], [0.84, 8.82, 0.35], [9.05, 5.63, 0.11], [2.73, 10.88, 8.76], [9.87, 2.25, 2.36], [5.84, 6.44, 2.87], [6.53, 7.63, 1.45], [10.28, 0.07, 10.9], [9.41, 10.23, 4.95], [9.38, 0.46, 2.13], [5.65, 8.12, 9.99], [7.7, 2.35, 2.99], [3.46, 4.18, 8.76], [0.45, 0.44, 6.59], [7.99, 1.14, 8.6], [9.56, 7.32, 3.43], [5.94, 3.99, 9.3], [9.48, 10.86, 7.7], [6.04, 2.49, 9.98], [2.06, 4.24, 7.24], [6.42, 0.63, 1.71], [9.35, 9.55, 3.26], [1.06, 0.54, 4.18], [8.29, 2.7, 5.33], [5.65, 4.15, 2.03], [5.4, 2.31, 1.61]], "N": [[0.95, 1.17, 1.64], [1.35, 1.75, 10.02], [8.76, 8.33, 6.76], [4.44, 6.41, 0.75], [3.92, 1.14, 10.75], [8.7, 9.6, 9.23], [4.7, 9.36, 1.06], [7.86, 5.33, 6.94]], "Si": [[6.52, 5.46, 5.86], [2.46, 0.48, 10.08], [1.57, 3.07, 5.32], [3.55, 9.75, 2.28], [5.1, 7.77, 1.65], [10.45, 3.25, 3.25], [9.76, 7.56, 5.64], [3.78, 4.11, 5.48], [5.28, 8.72, 4.61], [5.84, 2.48, 6.76], [5.22, 1.31, 9.63], [7.22, 0.22, 0.54], [9.74, 8.86, 8.06], [5.02, 10.55, 7.16], [7.06, 8.33, 6.98], [0.66, 8.58, 4.63], [3.07, 1.65, 7.18], [10.6, 0.07, 1.39], [1.77, 1.31, 3.14], [2.94, 8.85, 6.22], [4.04, 1.81, 1.4], [7.2, 0.01, 5.35], [1.49, 6.29, 6.35], [9.97, 0.78, 6.63], [0.86, 8.73, 9.84], [2.72, 6.48, 0.66], [4.27, 0.89, 4.61], [5.58, 5.31, 0.05], [7.51, 10.7, 8.67], [9.01, 8.37, 10.43], [10.92, 2.6, 9.44], [9.39, 4.38, 0.81], [2.52, 4.3, 2.7], [7.22, 2.79, 4.32], [8.28, 5.58, 3.34], [1.27, 2.52, 0.62], [3.01, 6.79, 3.69], [5.04, 9.42, 10.34], [0.15, 6.18, 2.57], [10.72, 6.12, 8.51], [9.43, 4.89, 6.37], [8.14, 8.73, 3.33], [7.62, 5.24, 8.66], [5.51, 5.04, 3.17], [4.49, 5.03, 8.09]]}}, "density": {"method": "It's an input.", "g_per_cm3": 2.21}, "pressure": {"method": "The static pressure at that density, in r²SCAN+rVV10 by our DFT code.", "known_error": "It was within 1.5 GPa of VASP's in 19 films. It depends on the quench, and isn't a prediction of a deposited film's stress.", "gpa": 8.5}, "thermal_conductivity": {"method": "Calculated by the harmonic theory of Allen and Feldman, in r²SCAN+rVV10 without spin, by our plane-wave PAW DFT code. That relaxed the cell's atoms again at its volume, to 0.003 eV/Å, and found its force constants by perturbation theory, at 500 eV and the k-point (¼, ¼, ¼). They were interpolated to 4×4×4 wavevectors, with the long-ranged forces of the Born charges. A mode's diffusivity sums its couplings to the others by the heat flux, and we gave that sum's delta function a Gaussian's standard deviation of 1.7 meV, which is four spacings of the lower half of the modes. The modes have Bose–Einstein statistics, and the structure is frozen at every temperature. Anharmonicity, the long free paths of sound waves, any electrons' heat and a film's interfaces are left out.", "known_error": "It failed its check, and can read far too low. For 17 films of silicon nitride, silicon and carbon at room temperature, it gave a median 0.7 of the measured value, and 0.4 to 1.0 for eight in ten. It told them apart no better than one constant does. Hydrogenated silicon came out at a third of the measured value, and a bulk diamond-like carbon at under a tenth. Three carbon films read 0.8 to 1.5 at room temperature, and 0.4 to 0.9 at 100 K.", "at_300_k_w_per_m_k": 0.832, "along_x_y_and_z_at_300_k_w_per_m_k": [0.835, 0.898, 0.762], "by_temperature_w_per_m_k": {"100 K": 0.359, "150 K": 0.523, "200 K": 0.648, "250 K": 0.749, "300 K": 0.832, "400 K": 0.951, "500 K": 1.03, "600 K": 1.08}}, "dielectric_response": {"method": "Perturbation theory in r²SCAN+rVV10 by our DFT code, on a shifted 2×2×2 mesh, with the ions' part from the harmonic modes at Γ. One soft mode can dominate that part in a cell.", "known_error": "These weren't checked against measurements, and defect levels in a quenched cell's gap can inflate them. In 16 cells the electronic constant was a median 7% above that of a method in VASP, and the static one 11%.", "electronic_dielectric_constant": 4.74, "static_dielectric_constant": 7.15, "mean_born_charges_e": {"C": -2.23, "H": -0.41, "N": -2.61, "Si": 2.37}}, "notes_on_the_results": {"remarks": ["The cells together hold free molecules, which a real film might lose: 1 H4Si."]}, "run_times": ["r²SCAN+rVV10 relaxation, perturbation theory with a field and Allen–Feldman sums in our DFT code (150 atoms): 924 s on 16 vCPUs (AMD EPYC)."]}